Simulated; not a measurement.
{"formula": "CdBeS2", "space_group": "Pna2_1", "property": "point defect", "of": {"defect": "Cd on S's site", "site": ["S", "4a", 0.0502, 0.596, 0.6592]}, "method": {"name": "HSE06 supercell at one k-point, with the atoms held where r²SCAN left them after a search in PBEsol, and corrected for its size", "program": "VASP 6.6.1, with our DFT code for the band gap and the permittivities, and pydefect 0.10.1 for the correction"}, "notes": ["Only the nearest neighbours are listed, so longer bonds may be left out.", "The remaining notes are on the crystal's structure and ground state.", "The gap in r²SCAN is typically 20 to 30% too narrow, by our tests."], "caution": "Some of these results are doubtful; see the notes after them.", "values": {"host_band_gap_eV": 3.6, "stable_charges": [2, 1, 0, -1], "further_charges_may_be_stable": true, "transition_levels": [{"charges": "+2/+1", "above_valence_band_eV": 2.21, "below_conduction_band_eV": 1.38}, {"charges": "+1/0", "above_valence_band_eV": 2.55, "below_conduction_band_eV": 1.04}, {"charges": "0/-1", "above_valence_band_eV": 3.24, "below_conduction_band_eV": 0.36}]}, "structure": {"cell": {"a": 6.443, "b": 7.657, "c": 6.196}, "sites": [["Cd", "4a", 0.0892, 0.1223, 0], ["Be", "4a", 0.0707, 0.6257, 0.0008], ["S", "4a", 0.0502, 0.596, 0.6592], ["S", "4a", 0.1111, 0.1543, 0.5927]], "relaxed_in": "r²SCAN", "starting_structure": "a calculated one from the Alexandria database"}, "ground_state": {"method": "r²SCAN", "program": "our DFT code", "energy_above_hull_meV_per_atom": 31, "magnetic_order": "none"}, "notes_on_the_results": {"notes": ["Charges from +2 to −4 were calculated, in a supercell of 64 atoms whose images lie 11.8 Å apart. There, at one mean-value k-point, away from Γ, VASP relaxed 25 defect structures with PBEsol, and then, with r²SCAN, the best at each charge that the defect held. A relaxation stops, often at its first step in the second functional, once it is predicted to gain under 4 meV more in the first or 8 meV in the second, and that gain is counted. One that runs out of steps may have up to 50 meV left. The size correction (after Kumagai and Oba) uses a static permittivity of 8.5 to 9.1 by axis. Of two sites it is on the one that is lowest at a charge of −4, by 0.04 eV in PBEsol. Its other charges were started only there, and on another site its levels may differ.", "VASP then ran HSE06 on five of the defect's structures and on the perfect cell, with the atoms held. Those are the states that were stable in r²SCAN or might become so, and the hybrid hasn't tested any other charge. The valence-band top is the perfect cell's highest level, moved by r²SCAN's step from its k-point to the true top, and the gap of 3.6 eV is HSE06's by our DFT code.", "As the Fermi level rises through the gap, the defect's charge seems to go from +2 to +1, then 0, then −1. (+2/+1) lies 2.21 eV above the valence-band top and 1.38 eV below the conduction-band bottom. (+1/0) lies 2.55 eV above the valence-band top and 1.04 eV below the conduction-band bottom. (0/−1) lies 3.24 eV above the valence-band top and 0.36 eV below the conduction-band bottom.", "Counting from the valence-band top, the study from r²SCAN's energies, in the same gap, has (+2/+1) at 2.16 eV; (+1/0) at 2.55 eV; (0/−1) at 3.19 eV.", "At a charge of −1, with one unpaired electron and 74% of the atoms' spin on two Be and one Cd, it has 2 Be at 2.34 to 2.38 Å and 3 Cd at 2.73 to 3.13 Å, where S had 2 Be at 2.12 Å and 2 Cd at 2.53 Å, and lies 0.6 Å off the site. At a charge of 0, it has 2 Be at 2.38 to 2.56 Å and 2 Cd at 2.74 to 2.86 Å, where S had 2 Be at 2.12 Å and 2 Cd at 2.53 Å, and lies 0.6 Å off the site. At a charge of +1, with one unpaired electron and 46% of the atoms' spin on one Cd and one Be, it has 2 Be at 2.44 to 2.68 Å and 2 Cd at 2.77 Å, where S had 2 Be at 2.12 Å and 2 Cd at 2.53 Å, and lies 0.4 Å off the site. At a charge of +2, it has 2 Be at 2.69 Å and 2 Cd at 2.91 Å, where S had 2 Be at 2.12 Å and 2 Cd at 2.53 Å, and 2 Be atoms have moved 0.6 to 0.7 Å away from the defect's site.", "The study in r²SCAN has these doubts, which the hybrid hasn't tested. A separate search, for the crystal's doping limits, found this defect lower, with a formation energy at the valence-band top of 10.06 eV at a charge of −2, though perhaps on another site. So a stable charge or a level may be missing or wrong here.", "HSE06 often makes so wide a gap too narrow, by a few tenths of an eV or, in the widest, by over 2 eV, so levels may lie further from one edge or both than is given, and one just inside the true gap may be missed."], "on_the_method": {"known_error": "This sort of defect wasn't checked systematically, but donors' levels deeper than 0.1 eV were 0.3 eV from measured ones on average, and anion vacancies' 0.5 eV."}}, "run_times": {"this_property": ["Our DFT code, r²SCAN single point (16 atoms, 36 k-points): 12 s on 4 vCPUs (AMD EPYC).", "Our DFT code, HSE06 single point (16 atoms, 3×3×3 k-mesh): 41 s on 16 vCPUs (AMD EPYC).", "Our DFT code, r²SCAN single point with band energies (16 atoms, 64 k-points, bands at 4 k-points): 17 s on 4 vCPUs (AMD EPYC).", "Our DFT code, r²SCAN DFPT Γ-point phonons, permittivity and Born charges with their ground state (16 atoms, 36 k-points, further k-points of its own for the field's response): 2.8 min on 4 vCPUs (Intel Xeon 6975P-C).", "pydefect, finite-size charge corrections, 32 runs: 2 to 3 s each on 4 vCPUs, summing to 70 s.", "Its runs, timed or not, include those on the perfect crystal, and the semilocal search for the defect's structures."]}}